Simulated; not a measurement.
{"formula": "NaBr·2H2O", "space_group": "P2_1/c", "property": "Seebeck coefficient against doping and temperature", "of": {"carriers": "electrons"}, "method": {"name": "Boltzmann equation at a constant relaxation time, on r²SCAN's bands with spin–orbit coupling and without rVV10", "program": "The DFT code and BoltzTraP2 26.3.1", "known_error": "In our only tests with gaps over 1 eV in r²SCAN, on three oxides and TiCoSb, whose gaps reach 2.2 eV, it fell short of all 14 measured coefficients, typically by a third. Our checks add no k-points between the lines that a note describes, so a value can occasionally be off by several times what they show, above all where many bands cross near an edge, as in a supercell."}, "notes": ["Each mass is that of one parabolic band with as many electrons and the same conductivity or Seebeck coefficient.", "The values without an axis are for grains of all orientations side by side. In so low a symmetry the axes are the conductivity's principal ones, which are found anew at each doping and temperature.", "While one sign of carrier conducts, the coefficient depends on how the relaxation time changes with energy, and not on its length. The second set of values has scattering in proportion to the density of states, which in doped crystals missed measurements by more, nearly always falling short, and sometimes had the wrong sign.", "The highest power factor is sought among the dopings of 10¹⁷ to 10²¹ per cm³ that give the coefficient the carriers' own sign, and leave the Fermi level within 0.5 eV of the gap.", "Doping only moves the Fermi level in the static crystal's bands, which is crude at 10²¹ per cm³. Phonon drag and polarons are left out, and whether the crystal can be so doped or so heated isn't calculated.", "The remaining notes are on the crystal's structure and ground state.", "The gap in r²SCAN+rVV10 is typically 20 to 30% too narrow, by our tests."], "caution": "Some of these results are doubtful; see the notes after them.", "values": {"net_doping_per_cm3": [1e+18, 1e+19, 1e+20, 1e+21], "seebeck_coefficient_microvolt_per_K": {"300 K": [-385, -196, -60, null], "600 K": [-475, -280, -111, null], "900 K": [-529, -332, -151, null]}, "seebeck_coefficient_with_scattering_by_density_of_states_microvolt_per_K": {"300 K": [-340, -156, -37, null], "600 K": [-428, -235, -76, null], "900 K": [-479, -284, -109, null]}, "seebeck_coefficient_by_axis_microvolt_per_K": {"best conducting": {"300 K": [-385, -196, -59, null], "600 K": [-476, -281, -112, null], "900 K": [-529, -333, -152, null]}, "second": {"300 K": [-385, -196, -60, null], "600 K": [-475, -280, -111, null], "900 K": [-528, -332, -151, null]}, "third": {"300 K": [-385, -196, -60, null], "600 K": [-475, -280, -111, null], "900 K": [-528, -332, -151, null]}}, "conductivity_over_relaxation_time_1e18_per_ohm_m_s": {"300 K": [0.064, 0.64, 6.1, null], "600 K": [0.063, 0.63, 6.0, null], "900 K": [0.061, 0.61, 5.9, null]}, "conductivity_over_relaxation_time_by_axis_1e18_per_ohm_m_s": {"best conducting": {"300 K": [0.066, 0.66, 6.3, null], "600 K": [0.065, 0.64, 6.2, null], "900 K": [0.063, 0.63, 6.1, null]}, "second": {"300 K": [0.065, 0.65, 6.2, null], "600 K": [0.063, 0.63, 6.1, null], "900 K": [0.062, 0.61, 6.0, null]}, "third": {"300 K": [0.062, 0.62, 5.9, null], "600 K": [0.06, 0.6, 5.8, null], "900 K": [0.059, 0.58, 5.7, null]}}, "fermi_level_above_the_conduction_band_bottom_eV": {"300 K": [-0.05, 0.02, 0.17, null], "600 K": [-0.16, -0.03, 0.16, null], "900 K": [-0.28, -0.1, 0.14, null]}, "conductivity_mass_in_electron_masses": {"300 K": [0.44, 0.44, 0.46, null], "600 K": [0.45, 0.45, 0.47, null], "900 K": [0.46, 0.46, 0.48, null]}, "seebeck_mass_in_electron_masses": {"300 K": [0.43, 0.43, 0.44, null], "600 K": [0.43, 0.43, 0.44, null], "900 K": [0.44, 0.44, 0.44, null]}, "highest_power_factor_over_relaxation_time_1e10_W_per_m_K2_s": {"300 K": 2.7, "600 K": 7.6, "900 K": 14}, "doping_at_that_power_factor_per_cm3": {"300 K": 2e+19, "600 K": 7e+19, "900 K": 1e+20}, "seebeck_coefficient_at_that_power_factor_microvolt_per_K": {"300 K": -133, "600 K": -135, "900 K": -134}, "gap_of_these_bands_eV": 4.94}, "structure": {"cell": {"a": 6.553, "b": 10.271, "c": 6.637, "beta": 115.31}, "sites": [["Na", "4e", 0.0099, 0.1674, 0.4533], ["O", "4e", 0.2073, 0.6851, 0.8303], ["O", "4e", 0.2211, 0.0115, 0.7234], ["H", "4e", 0.2183, 0.5969, 0.7807], ["H", "4e", 0.2434, 0.0405, 0.8714], ["H", "4e", 0.3609, 0.7036, 0.9373], ["H", "4e", 0.3707, 0.5135, 0.2392], ["Br", "4e", 0.2948, 0.1195, 0.2182]], "relaxed_in": "r²SCAN+rVV10", "starting_structure": "a calculated one from the Materials Project"}, "ground_state": {"method": "r²SCAN+rVV10", "program": "dft", "energy_above_hull_meV_per_atom": 0, "magnetic_order": "none"}, "notes_on_the_results": {"notes": ["The bands have a gap of 4.94 eV, against a gap of 5.04 eV without spin–orbit coupling.", "Within 0.3 eV of their bottom, the conduction bands have minima at Γ (one valley).", "The sums count the calculated bands' states within 1.2 eV of the band edges, with BoltzTraP2's limit on the Fermi function's argument (fd._FD_XMAX) set to 60. For the second set, our script finds the mean squared velocity at each energy in bins of 0.005 meV, on up to eight randomly shifted k-meshes.", "BoltzTraP2 interpolated the bands from 720 k-points that symmetry leaves distinct, and misses further points near the edges by about 1 meV. The crystal's lattice planes lie up to 10.3 Å apart, so each k-point near a band edge was put on a line of 16 across the zone, at right angles to those planes. As a check, the sums were repeated with lines of half as many, and with a Fourier series that is smoother from one line to the next, each time with other random shifts. That changes the given tables of Seebeck coefficients and conductivities by 2% or less, with a coefficient's size taken as at least 86 μV/K and at most 500.", "A null Seebeck coefficient at one doping is where the Fermi level would lie over 0.5 eV beyond the gap, which wasn't calculated."]}, "run_times": {"this_property": ["r²SCAN single point (32 atoms, 24 k-points): 12 s on 4 vCPUs (AMD EPYC).", "r²SCAN single point (32 atoms, 96 k-points): 10 s on 16 vCPUs (AMD EPYC).", "r²SCAN single point with band energies, 3 runs (32 atoms, 24 k-points): from 6 s (bands at 20 k-points) to 9 s (bands at 86 k-points) on 16 vCPUs (AMD EPYC), summing to 23 s.", "r²SCAN+SOC single point with band energies, 3 runs (32 atoms, 24 k-points): from 27 s (bands at 48 k-points) to 42 s (bands at 88 k-points) on 16 vCPUs (AMD EPYC), summing to 98 s.", "r²SCAN+SOC single point with band energies, 3 runs (32 atoms, 24 k-points): from 89 s (bands at 195 k-points) to 3.1 min (bands at 194 k-points) on 16 vCPUs (Intel Xeon), summing to 7.6 min.", "BoltzTraP2, band interpolation and Boltzmann transport, 3 runs (32 atoms, 14 bands): from 23 s to 27 s (both of those: 720 irreducible k-points) on 4 vCPUs (AMD EPYC), summing to 73 s.", "BoltzTraP2, band interpolation and search for valleys (32 atoms, 14 bands, 143 irreducible k-points): 3 s on 4 vCPUs (AMD EPYC).", "Together these used 2.7 vCPU-hours."]}}